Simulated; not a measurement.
{"formula": "Sr2Au5Ge", "space_group": "I4mm", "property": "plasma frequency and Fermi velocity", "method": {"name": "r²SCAN", "program": "The DFT code and BoltzTraP2 26.3.1", "known_error": "In our tests on 28 metals, its plasma frequencies missed the measured ones by 13% in the median and were mostly too high, most of all in the magnets Fe and FeSn, at 1.7 and 2.6 times the measured."}, "notes": ["BoltzTraP2 interpolated the bands from 244 irreducible k-points. The sums over the Fermi surface are at 300 K, without spin–orbit coupling. The plasma frequency is Drude's, unscreened. All electrons are taken to have one mean free path λ, which isn't calculated. Correlations that make electrons heavier are left out."], "values": {"plasma_frequency_eV": 3.78, "rms_fermi_velocity_1e5_m_per_s": 7.38, "resistivity_times_mean_free_path_1e-16_ohm_m2": 27.2, "lowest_plasma_frequency_eV": 2.6, "highest_plasma_frequency_eV": 4.25, "resistivity_times_mean_free_path_along_best_axis_1e-16_ohm_m2": 22.0, "resistivity_times_mean_free_path_along_worst_axis_1e-16_ohm_m2": 50.9}, "structure": {"cell": {"a": 6.473, "c": 9.712}, "sites": [["Sr", "4b", 0, 0.5, 0], ["Au", "2a", 0, 0, 0.0831], ["Au", "8c", 0.2352, 0.2352, 0.2551], ["Ge", "2a", 0, 0, 0.8307]], "relaxed_in": "r²SCAN", "starting_structure": "a calculated one from the Alexandria database"}, "ground_state": {"method": "r²SCAN", "program": "dft", "energy_above_hull_meV_per_atom": 99, "magnetic_order": "none"}, "notes_on_the_results": {"notes": ["The plasma frequency is 4.25 eV in the ab plane and 2.60 along c, with a root mean square of 3.78. On their own k-mesh, these sums have 0.26 states per eV and atom at the Fermi level.", "The resistivity times λ is 22.0 × 10⁻¹⁶ Ω m² in the ab plane and 50.9 along c, with a harmonic mean of 27.2."]}, "run_times": {"this_property": ["r²SCAN single point with band energies, 2 runs (8 atoms, 6×6×6 k-mesh): 39 s (bands at 40 k-points) and 63 s (bands at 102 k-points) on 4 vCPUs (Intel Xeon).", "r²SCAN single point with band energies, 3 runs (8 atoms, 6×6×6 k-mesh): from 30 s (bands at 244 k-points) to 46 s (bands at 320 k-points) on 16 vCPUs (Intel Xeon), summing to 1.9 min.", "BoltzTraP2, band interpolation and Boltzmann transport, 3 runs (8 atoms, 4 bands): from 5 s (40 irreducible k-points) to 7 s (244 irreducible k-points) on 4 vCPUs (AMD EPYC), summing to 17 s.", "Together these used 39 vCPU-minutes."]}}